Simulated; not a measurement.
{"material": "amorphous Ge₃₀Nb₂₆Ta₂₄Hf₂₀ oxide", "nominal_atomic_percent": {"Ge": 9.23, "Hf": 6.15, "Nb": 8.0, "O": 69.23, "Ta": 7.38}, "how_its_cells_were_made": "The learned potential PET-MAD-S 1.6 cooled 6 melts of about 101 atoms (starting temperature 3300 to 3700 K) at 73 to 81 K/ps, with its pressure corrected to DFT's, to 45% of their starting temperature, and then to 300 K in a few ps. VASP, in r²SCAN+rVV10 without spin, then relaxed each glass's atoms and volume at 0 K. Springs kept the hot anions from pairing. So fast a quench leaves more disorder than a real glass has, and the composition may really crystallise or unmix.", "cell": "Number 1 of 6. One cell's values scatter about the glass's.", "atoms_in_the_cell": {"Ge": 9, "Hf": 6, "Nb": 8, "O": 70, "Ta": 8}, "structure": {"method": "A learned potential's quench, last relaxed in r²SCAN+rVV10 by our DFT code.", "cubic_cell_side_angstrom": 11.167, "positions_angstrom": {"Ge": [[7.19, 7.69, 10.25], [6.41, 2.2, 0.72], [2.69, 10.76, 4.07], [6.14, 5.19, 0.3], [6.95, 9.7, 5.45], [9.84, 9.93, 5.81], [11.15, 5.03, 1.55], [7.01, 6.45, 3.06], [11.15, 1.04, 4.43]], "Hf": [[0.37, 9.36, 8.55], [4.8, 1.73, 3.95], [1.82, 3.94, 4.26], [7.49, 6.55, 7.0], [2.02, 3.79, 7.87], [10.43, 6.93, 4.2]], "Nb": [[4.91, 9.1, 2.73], [6.91, 3.04, 6.11], [9.91, 4.36, 6.07], [1.31, 1.17, 10.11], [8.64, 10.16, 10.65], [4.57, 5.35, 5.43], [1.07, 6.46, 9.96], [9.74, 1.81, 1.52]], "O": [[3.84, 7.56, 2.11], [1.18, 0.23, 3.44], [6.44, 8.02, 2.53], [1.77, 10.84, 8.63], [5.14, 3.43, 5.14], [9.85, 9.4, 7.45], [6.39, 10.28, 7.01], [9.84, 1.15, 3.25], [2.74, 4.43, 6.04], [8.61, 6.52, 3.54], [7.4, 8.04, 5.69], [10.27, 3.57, 1.96], [1.9, 6.31, 0.52], [3.44, 1.45, 10.25], [10.36, 9.93, 10.14], [6.71, 5.12, 1.96], [4.21, 9.87, 9.85], [5.84, 7.65, 7.9], [2.17, 1.85, 7.16], [10.86, 5.17, 10.96], [3.46, 5.26, 3.72], [2.18, 5.59, 8.8], [6.64, 2.49, 8.02], [1.85, 10.2, 5.76], [6.09, 5.07, 6.71], [5.82, 10.03, 4.18], [7.92, 5.34, 10.84], [4.55, 0.7, 8.01], [3.74, 9.41, 7.2], [10.94, 1.1, 8.8], [11.07, 4.98, 4.68], [1.56, 4.53, 2.25], [8.26, 0.44, 9.32], [1.3, 8.26, 9.94], [8.57, 4.81, 7.77], [3.85, 11.13, 2.7], [5.6, 2.14, 2.2], [4.03, 3.49, 8.48], [8.09, 6.94, 8.91], [9.36, 3.25, 9.68], [3.02, 2.52, 3.72], [3.29, 9.07, 4.1], [6.85, 9.36, 9.69], [5.95, 3.5, 10.72], [8.08, 2.5, 0.91], [5.25, 9.89, 1.1], [3.76, 0.49, 5.27], [1.23, 8.09, 7.25], [0.36, 2.65, 4.9], [4.37, 4.99, 0.84], [10.91, 6.55, 2.29], [5.84, 6.15, 4.35], [1.38, 7.15, 4.65], [6.58, 1.53, 5.16], [2.11, 10.95, 0.24], [10.73, 0.28, 5.92], [0.01, 1.44, 0.36], [8.17, 4.0, 5.11], [8.38, 8.34, 0.19], [0.04, 4.04, 7.4], [5.77, 0.97, 10.78], [8.38, 10.61, 5.14], [10.57, 6.51, 8.99], [1.47, 2.93, 9.71], [8.8, 0.04, 0.95], [9.45, 6.25, 6.05], [8.98, 2.43, 6.77], [10.46, 8.86, 4.62], [3.79, 6.93, 6.1], [5.78, 6.79, 10.76]], "Ta": [[5.34, 9.36, 8.24], [9.26, 1.8, 8.53], [3.15, 5.86, 1.86], [2.92, 0.17, 7.06], [3.96, 10.99, 0.09], [2.37, 8.17, 5.79], [5.09, 2.19, 9.11], [9.23, 5.22, 9.54]]}}, "density": {"method": "The volume that VASP's r²SCAN+rVV10 gave after the learned potential's quench.", "known_error": "It was 4% from the measured density (root mean square) in 45 oxide glasses and dense films.", "g_per_cm3": 6.01}, "thermal_conductivity": {"method": "Calculated by the harmonic theory of Allen and Feldman, in r²SCAN+rVV10 without spin, by our plane-wave PAW DFT code. That relaxed the cell's atoms again at its volume, to 0.003 eV/Å, and found its force constants by perturbation theory, at 500 eV and Γ. They were interpolated to 4×4×4 wavevectors, with the long-ranged forces of the Born charges. A mode's diffusivity sums its couplings to the others by the heat flux, and we gave that sum's delta function a Gaussian's standard deviation of 1.1 meV, which is four spacings of the lower half of the modes. The modes have Bose–Einstein statistics, and the structure is frozen at every temperature. Anharmonicity, the long free paths of sound waves, any electrons' heat and a film's interfaces are left out.", "known_error": "It usually reads low, and it failed its check on films. For about 55 bulk oxide glasses at room temperature, it gave a median 0.8 of the measured value, and 0.65 to 1.1 for eight in ten. About a quarter of those were measured as diffusivities, which we multiplied by our own heat capacities. For 19 oxide and nitride films the median was 0.8 too, but that range was 0.5 to 1.6, and it predicted the changes between one laboratory's films no better than assuming none. In–Zn and In–Ga–Zn oxides read 0.45 to 0.75, and no oxide of Hf or Zr could be checked. Other temperatures are nearly unchecked, and the cold values can be much lower still, as Si₃N₄'s was at 100 K.", "cautions": ["Some of these results are doubtful; see the notes after them."], "at_300_k_w_per_m_k": 0.675, "along_x_y_and_z_at_300_k_w_per_m_k": [0.76, 0.599, 0.667], "by_temperature_w_per_m_k": {"100 K": 0.373, "150 K": 0.491, "200 K": 0.572, "250 K": 0.631, "300 K": 0.675, "400 K": 0.734, "500 K": 0.769, "600 K": 0.791}, "notes_on_the_results": {"cautions": ["In this cell, some interpolated modes away from Γ are imaginary, and are left out."]}}, "dielectric_response": {"method": "Perturbation theory in r²SCAN+rVV10 by our DFT code, on a shifted 2×2×2 mesh, with the ions' part from the harmonic modes at Γ. One soft mode can dominate that part in a cell.", "known_error": "These weren't themselves checked against measurements. In 356 oxide cells both constants were a median 2% above those of a method in VASP, whose static constant erred by about 25% against measured oxides. That one was 1.6 to 1.8 times too high for five of nine films with much La or Zr, and only 0.4 to 0.6 of the four highest measured constants, those of Nb₂O₅, SrTa₂O₆, LaLuO₃ and a bismuth borate.", "electronic_dielectric_constant": 3.94, "static_dielectric_constant": 16.4, "mean_born_charges_e": {"Ge": 3.83, "Hf": 5.34, "Nb": 5.8, "O": -2.26, "Ta": 5.67}}, "run_times": ["r²SCAN+rVV10 relaxation, perturbation theory with a field and Allen–Feldman sums in our DFT code (101 atoms): 616 s on 16 vCPUs (AMD EPYC)."]}